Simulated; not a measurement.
{"formula": "Sc4SiSb", "space_group": "P2_1/m", "property": "electric field gradients and quadrupole couplings", "method": {"name": "r²SCAN", "program": "dft", "known_error": "In our tests on 74 crystals, none a known magnet or with a U, 83 quadrupole couplings lay typically 10% from the measured ones, but small ones can be far off, and in four salts with nearly degenerate d orbitals Fe's Mössbauer splittings were mostly 1.6 to 3 times too large."}, "notes": ["The gradients are for atoms at rest. Vzz is the tensor's principal value of largest size. A coupling is the size of eQVzz/h, for the isotope's tabulated quadrupole moment Q (Stone, IAEA, INDC(NDS)-0833, 2021). A site's number counts its element's sites in the structure's order.", "Spin–orbit coupling is left out, which can move the gradients at and beside Sb. In our tests it moved some heavy elements' by next to nothing, and Bi's in Bi₂Se₃ by over half.", "The gradients are those of the magnetic state, whose order, uneven filling of the orbitals or slight distortion can give a site a gradient or an asymmetry that the structure's symmetry forbids. Where it makes a site's atoms differ, the largest is given. An NQR line leaves out the hyperfine field of that order, which would split it.", "The remaining notes are on the crystal's structure and ground state.", "r²SCAN can give a metal moments that are too large, or that the real one lacks, and can choose the wrong order."], "caution": "Some of these results are doubtful; see the notes after them.", "structure": {"cell": {"a": 5.481, "b": 6.057, "c": 7.921, "beta": 97.63}, "sites": [["Sc", "2e", 0.1482, 0.25, 0.0462], ["Sc", "2e", 0.8283, 0.25, 0.6528], ["Sc", "4f", 0.3398, 0.5058, 0.7387], ["Si", "2e", 0.6537, 0.25, 0.963], ["Sb", "2e", 0.232, 0.25, 0.4144]], "relaxed_in": "r²SCAN", "starting_structure": "a calculated one from the Alexandria database"}, "values": {"sites": {"Sc1": {"Vzz_1e21_V_per_m2": 3.39, "asymmetry": 0.28, "isotope": "45Sc", "quadrupole_coupling_size_MHz": 18.0, "highest_NQR_line_MHz": 3.83}, "Sc2": {"Vzz_1e21_V_per_m2": 2.68, "asymmetry": 0.15, "isotope": "45Sc", "quadrupole_coupling_size_MHz": 14.3, "highest_NQR_line_MHz": 3.05}, "Sc3": {"Vzz_1e21_V_per_m2": -1.46, "asymmetry": 0.41, "isotope": "45Sc", "quadrupole_coupling_size_MHz": 7.79, "highest_NQR_line_MHz": 1.64}, "Si": {"Vzz_1e21_V_per_m2": 2.88, "asymmetry": 0.55}, "Sb": {"Vzz_1e21_V_per_m2": 15.0, "asymmetry": 0.33, "Vzz_axis": "at 79° to its shortest bond (to Sc)", "isotope": "121Sb", "quadrupole_coupling_size_MHz": 197, "highest_NQR_line_MHz": 58.0}}}, "ground_state": {"method": "r²SCAN", "program": "dft", "energy_above_hull_meV_per_atom": 90, "magnetic_order": "antiferromagnetic", "kind_of_order_is_decided_in_this_method": false}, "notes_on_the_results": {"notes": ["By Löwdin's projections, Sb's p orbital along the axis of Vzz holds 1.31 electrons, and the two across it 1.38 each on average. These counts move charge from anions to cations, so they compare only between sites with like neighbours, and to about 0.03 electron. In our tests an imbalance of under 0.2 electron followed the gradient poorly.", "At Sc1, Sc2, Sc3 and Si, a coarser mesh of k-points may change the gradient by up to a quarter, or by 0.04 × 10²¹ V/m² where it is small.", "The remaining notes are on the crystal's structure and ground state.", "The magnetic order is undecided, since the lowest states are too close to rank with confidence."]}, "run_times": {"this_property": ["r²SCAN single point with electric field gradients, 2 runs (24 atoms, spin-polarised): 1.7 min (360 k-points) and 2.1 min (168 k-points) on 16 vCPUs.", "r²SCAN single point (24 atoms, 180 k-points, spin-polarised): 2.5 min on 16 vCPUs (Intel Xeon).", "Together these used 1.7 vCPU-hours."]}}